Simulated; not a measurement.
{"material": "amorphous C₆₃Si₃₇ at 2.143 g/cm³", "nominal_atomic_percent": {"C": 63.0, "Si": 37.0}, "how_its_cells_were_made": "Learned potentials (NEPs) cooled 6 melts of about 100 atoms (starting temperature 3500 to 4100 K) at 7.7 to 31 K/ps, at the stated density. Of several coolings of each, the amorphous one of lowest energy was annealed by the learned potential PET-MAD. The amorphous ones were 6 from NEP89. VASP, in r²SCAN+rVV10 without spin, then relaxed each glass's atoms at 0 K. Springs hindered gas molecules from forming while it was hot. The density is an input. So fast a quench leaves far more dangling bonds than a real film has, and the composition may really crystallise or unmix.", "cells": 6, "density": {"method": "It's an input.", "g_per_cm3": 2.14}, "pressure": {"method": "The static pressure at that density, in r²SCAN+rVV10 by our DFT code.", "known_error": "It was within 1.5 GPa of VASP's in 19 films. It depends on the quench, and isn't a prediction of a deposited film's stress.", "gpa": -4.7}, "thermal_conductivity": {"method": "Calculated by the harmonic theory of Allen and Feldman, in r²SCAN+rVV10 without spin, by our plane-wave PAW DFT code. That relaxed each cell's atoms again at its volume, to 0.003 eV/Å, and found its force constants by perturbation theory, at 500 eV and the k-point (¼, ¼, ¼). They were interpolated to 4×4×4 wavevectors. The long-ranged forces of the Born charges are left out in every cell, where the filled and empty levels at that k-point, which may be a defect's, lie within 0.5 eV, and the levels there are smeared by 0.05 eV. A mode's diffusivity sums its couplings to the others by the heat flux, and we gave that sum's delta function a Gaussian's standard deviation of 1.7 to 1.8 meV, which is four spacings of the lower half of the modes. The modes have Bose–Einstein statistics, and the structure is frozen at every temperature. Anharmonicity, the long free paths of sound waves, any electrons' heat and a film's interfaces are left out.", "known_error": "It failed its check, and can read far too low. For 17 films of silicon nitride, silicon and carbon at room temperature, it gave a median 0.7 of the measured value, and 0.4 to 1.0 for eight in ten. It told them apart no better than one constant does. Hydrogenated silicon came out at a third of the measured value, and a bulk diamond-like carbon at under a tenth. Three carbon films read 0.8 to 1.5 at room temperature, and 0.4 to 0.9 at 100 K.", "numerical_tests": "In tests on ten networks' cells, more k-points moved the value at 300 K by 1% or less, and the Born charges' forces by up to 3%. Twice the atoms raised silicon's by 11%. VASP's force constants, with our own sum, agreed within about 1% in one cell.", "cautions": ["Some of these results are doubtful; see the notes after them."], "at_300_k_w_per_m_k": 0.918, "its_standard_error_over_the_cells": 0.01, "by_cell_at_300_k_w_per_m_k": {"1": 0.938, "2": 0.893, "3": 0.888, "4": 0.964, "5": 0.896, "6": 0.928}, "thermal_diffusivity_at_300_k_mm2_per_s": 0.543, "by_temperature_w_per_m_k": {"100 K": 0.399, "150 K": 0.608, "200 K": 0.753, "250 K": 0.851, "300 K": 0.918, "400 K": 1.0, "500 K": 1.04, "600 K": 1.07}, "notes_on_the_results": {"cautions": ["In every cell, halving or doubling the Gaussian changes the value at 100 K by 12 to 16%."]}}, "minimum_thermal_conductivity": {"method": "Cahill and Pohl's formula, for comparison, with the speeds of sound from Voigt's averages of VASP's r²SCAN+rVV10 elastic constants. For those a learned potential proposed how the ions follow a strain.", "known_error": "For 17 films, the value at 300 K was a median 0.75 of the measured one, and 0.55 to 1.5 for eight in ten. It told them apart no better than one constant does.", "longitudinal_and_transverse_speeds_km_per_s": [9.14, 5.48], "at_300_k_w_per_m_k": 1.4, "at_high_temperature_w_per_m_k": 1.9}, "thermodynamics": {"method": "Our harmonic sums over the same r²SCAN+rVV10 modes of our DFT code, at constant volume.", "known_error": "They weren't checked against measurements. They leave out anharmonicity, expansion, the glass transition and the configurational entropy.", "heat_capacity_j_per_g_k": {"100 K": 0.21, "150 K": 0.385, "200 K": 0.544, "250 K": 0.678, "300 K": 0.788, "400 K": 0.953, "500 K": 1.06, "600 K": 1.14}, "vibrational_entropy_at_300_k_j_per_k_and_mole_of_atoms": 11.2, "zero_point_energy_mev_per_atom": 112.0}, "vibrations": {"method": "Our sums over the same harmonic r²SCAN+rVV10 modes and Allen–Feldman diffusivities of our DFT code, with the cells pooled. A participation ratio is 1 where all atoms share a mode's energy equally.", "known_error": "They weren't checked against measurements. In four cells of various glasses, VASP's wavenumbers agreed within about 5 cm⁻¹ (root mean square). So small a cell describes the lowest band poorly, and overstates a localised mode's participation ratio.", "columns": ["per cent of the modes", "their mean diffusivity in mm²/s", "per cent of the conductivity at 300 K", "their mean participation ratio at Γ"], "by_wavenumber_per_cm": {"0 to 200": [10.0, 1.095, 34.3, 0.33], "200 to 400": [25.7, 0.65, 45.9, 0.39], "400 to 600": [21.9, 0.347, 16.2, 0.37], "600 to 800": [17.6, 0.119, 3.0, 0.2], "800 to 1000": [10.4, 0.061, 0.6, 0.1], "1000 to 1200": [4.7, 0.033, 0.1, 0.09], "1200 to 1400": [5.8, 0.029, 0.0, 0.09], "1400 to 1600": [3.1, 0.02, 0.0, 0.07], "1600 to 1800": [0.4, 0.004, 0.0, 0.03], "1800 to 2000": [0.3, 0.001, 0.0, 0.02], "2000 to 2200": [0.1, 0.0, 0.0, 0.02]}}, "notes_on_the_results": {"remarks": ["The cells that count have small voids, as 2% of their volume lies over 2.5 Å from any atom."]}, "run_times": ["r²SCAN+rVV10 relaxation, perturbation theory and Allen–Feldman sums in our DFT code, 6 runs (100 atoms): 473 to 1,019 s each on 16 vCPUs (AMD EPYC, Intel Xeon)."]}